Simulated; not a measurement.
{"formula": "ZrSnS3", "space_group": "Pnma", "property": "point defect", "of": {"defect": "Zr vacancy"}, "method": {"name": "HSE06 supercell at one k-point, with the atoms held where r²SCAN+rVV10 left them after a search in PBEsol, and corrected for its size", "program": "VASP 6.6.1, with our DFT code for the band gap and the permittivities, and pydefect 0.10.1 for the correction"}, "notes": ["Charges from +2 to −4 were calculated, in a supercell of 60 atoms whose images lie 10.0 Å apart. There, at one mean-value k-point, away from Γ, VASP relaxed 44 defect structures with PBEsol, and then, with r²SCAN+rVV10, the best at each charge that the defect held. A relaxation stops, often at its first step in the second functional, once it is predicted to gain under 4 meV more in the first or 8 meV in the second, and that gain is counted. One that runs out of steps may have up to 50 meV left. The size correction (after Kumagai and Oba) uses a static permittivity of 16 to 31 by axis.", "Only the nearest neighbours are listed, so longer bonds may be left out.", "The remaining notes are on the crystal's structure and ground state.", "The gap in r²SCAN+rVV10 is typically 20 to 30% too narrow, by our tests."], "caution": "Some of these results are doubtful; see the notes after them.", "values": {"host_band_gap_eV": 1.52, "stable_charges": null, "transition_levels": [{"charges": "+2/0", "above_valence_band_eV": null, "below_conduction_band_eV": null}, {"charges": "0/-2", "above_valence_band_eV": null, "below_conduction_band_eV": null}, {"charges": "-2/-4", "above_valence_band_eV": 1.06, "below_conduction_band_eV": 0.47}]}, "structure": {"cell": {"a": 9.303, "b": 3.728, "c": 13.83}, "sites": [["Zr", "4c", 0.1622, 0.25, 0.0484], ["Sn", "4c", 0.0445, 0.25, 0.6715], ["S", "4c", 0.0113, 0.25, 0.8921], ["S", "4c", 0.1702, 0.25, 0.4928], ["S", "4c", 0.2719, 0.25, 0.2167]], "relaxed_in": "r²SCAN+rVV10", "starting_structure": "a measured one from the Crystallography Open Database"}, "ground_state": {"method": "r²SCAN+rVV10", "program": "our DFT code", "energy_above_hull_meV_per_atom": 0, "magnetic_order": "none"}, "notes_on_the_results": {"notes": ["VASP then ran HSE06 on eight of the defect's structures and on the perfect cell, with the atoms held. Those are the states that were stable in r²SCAN or might become so, and the hybrid hasn't tested any other charge. The valence-band top is the perfect cell's highest level, moved by r²SCAN's step from its k-point to the true top, and the gap of 1.5 eV is HSE06's by our DFT code. These values leave out spin–orbit coupling, which hardly changes the ground state's gap.", "As the Fermi level rises through the gap, the defect's charge seems to go from +2 to 0, then −2, then −4. (+2/0) isn't settled, and came out 0.24 eV above the valence-band top and 1.28 eV below the conduction-band bottom. It takes more than one electron at once (negative U), and there the charge +1 lies 0.18 eV higher. (0/−2) isn't settled: at a charge of −1, its hole might trap itself in so polar a crystal, and no distortion that would trap it was calculated. Whatever that state's energy, the charges 0 and −2 cross 0.70 eV above the valence-band top and 0.83 eV below the conduction-band bottom. The charge of 0 may not be stable at all, since the state at a charge of −1 may lie lower. (−2/−4) lies 1.06 eV above the valence-band top and 0.47 eV below the conduction-band bottom. It takes more than one electron at once (negative U), and there the charge −3 lies 0.20 eV higher.", "Counting from the valence-band top, the study from r²SCAN+rVV10's energies, in the same gap, has (+2/0) at 0.18 eV; (0/−2) at 0.60 eV; (−2/−4) at 0.90 eV.", "At a charge of −4, its 6 nearest S (at first 2.54 to 2.60 Å away) move by up to 0.2 Å outwards. At a charge of −2, one S atom nearby moves 1.0 Å towards the site, and then has 1 S at 2.10 Å, while one other S atom moves 0.6 Å towards the site. At a charge of 0, one S atom nearby moves 1.9 Å towards the site, and then has 2 S at 2.08 Å. At a charge of +2, one S atom nearby moves 1.8 Å towards the site, and then has 2 S at 2.07 to 2.10 Å.", "At a charge of −2 at least one starting structure didn't settle, or rearranged the whole cell, and is left out. At a charge of −2 or above, the vacancy's holes can bond the anions around it in many ways. So further starting structures brought those anions together, or moved one towards the empty site. The most promising new structures, if any, were also relaxed in r²SCAN+rVV10, and count where it finds them clearly lower. A still lower one isn't ruled out. That near the valence-band top, and at so high a charge, (+2/0) may not lie in the gap at all, given the error of the correction for the cell's size.", "These further numbers aren't settled. By HSE06's own states, at +2, +1, 0, −1, −2, −3 and −4, (−1/−2) lies 0.00 eV inside the valence band.", "The study in r²SCAN has these doubts, which the hybrid hasn't tested. With the Fermi level at the valence-band top, Sn on Zr's site and a distant vacancy of Sn together cost 0.7 eV less, so there this vacancy may turn into such a pair."], "on_the_method": {"known_error": "This sort of defect wasn't checked systematically, but donors' levels deeper than 0.1 eV were 0.3 eV from measured ones on average, and anion vacancies' 0.5 eV."}}, "run_times": {"this_property": ["Our DFT code, r²SCAN single point, 2 runs (20 atoms): 8 s (20 k-points) and 48 s (84 k-points) on 4 vCPUs.", "Our DFT code, r²SCAN single point with band energies (20 atoms, 20 k-points, bands at 93 k-points): 15 s on 16 vCPUs (AMD EPYC).", "Our DFT code, r²SCAN single point with band energies (20 atoms, 20 k-points, bands at 14 k-points): 28 s on 4 vCPUs (Intel Xeon).", "Our DFT code, HSE06 single point with band energies (20 atoms, 32 k-points, bands at 3 k-points): 2.9 min on 32 vCPUs (AMD EPYC).", "Our DFT code, r²SCAN single point with band energies (20 atoms, 48 k-points, bands at 4 k-points): 16 s on 4 vCPUs (AMD EPYC).", "Our DFT code, r²SCAN DFPT Γ-point phonons, permittivity and Born charges with their ground state (20 atoms, 60 k-points, further k-points of its own for the field's response): 2.4 min on 16 vCPUs (AMD EPYC).", "pydefect, finite-size charge corrections, 55 runs: 2 to 5 s each on 4 vCPUs, summing to 2.3 min.", "Its runs, timed or not, include those on the perfect crystal, and the semilocal search for the defect's structures."]}}